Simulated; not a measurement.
{"formula": "TiTe2", "space_group": "P6_3mc", "property": "relaxed structure and formation energy", "method": {"name": "r²SCAN+rVV10", "program": "dft", "known_error": "On layered crystals in our tests, it missed measured formation enthalpies by 0.08 eV per atom and volumes by 1.9% on average. Its competing phases and elements may have used one too. Put on one zero, their energies agreed within 0.13 meV per atom in nine of ten, but about one magnetic run in fifty ended in another state."}, "notes": ["The values with spin–orbit coupling rest on a further run, with no atom moved. All the others leave it out.", "The hull is built from a list of measured and predicted phases of these elements, in the same method. Most of those were relaxed by a learned potential and then loosely by DFT, which in a few left the potential's cell as it was.", "In our tests the cohesive energies of 22 transition metals missed by 0.4 eV per atom on average, and a compound carries its elements' errors in proportion.", "The states at the Fermi level are averaged over about 0.1 eV.", "A label such as Te1 counts that element's sites, in the structure's order.", "The formation energy is relative to ω-Ti (lower in r²SCAN+rVV10 than its usual form) and trigonal Te.", "This is the lowest state found from two collinear starts."], "values": {"formation_energy_eV_per_atom": -0.824, "energy_above_hull_meV_per_atom": 7, "cohesive_energy_eV_per_atom": 4.13, "band_gap_eV": 0.0, "states_at_fermi_level_per_eV_per_atom": 0.45, "unenhanced_sommerfeld_coefficient_mJ_per_K2_per_mol_of_atoms": 1.06, "density_g_per_cm3": 6.03, "volume_Å3_per_atom": 27.83, "magnetic_order": "none", "formation_energy_with_spin_orbit_eV_per_atom": -0.821, "band_gap_with_spin_orbit_eV": 0.0, "states_at_fermi_level_with_spin_orbit_per_eV_per_atom": 0.48, "dimensions_of_bonding": 2, "is_polar": true, "nearest_neighbours_Å": {"Ti–Te": 2.76}, "neighbours": {"Ti": "6 Te (3 at 2.76 and 3 at 2.77 Å) [TiTe₆ octahedron, angles 86 to 94°]", "Te1": "3 Ti at 2.77 Å", "Te2": "3 Ti at 2.76 Å"}, "shortest_distances_of_other_pairs_Å": {"Ti–Ti": 3.77}, "lowest_mixture_of_other_formulas": [{"formula": "Ti13Te24", "space_group": "P-1", "share_of_atoms": 0.902, "formation_energy_eV_per_atom": -0.838, "structure_is_by_analogy": true}, {"formula": "TiTe5", "space_group": "Cmcm", "share_of_atoms": 0.098, "formation_energy_eV_per_atom": -0.41, "structure_is_by_analogy": true}], "energy_above_that_mixture_meV_per_atom": -28}, "measured": ["Measured on TiTe2 (P-3m1): band gap 0 eV (metallic, no gap).", "Measured on TiTe2 (P-3m1): cohesive energy 3.84 eV per atom (heats of formation).", "Measured on TiTe2 (P-3m1): density 6.24 g/cm³.", "Measured on TiTe2 (P-3m1): density 6.28 g/cm³.", "Measured on TiTe2 (hexagonal, P-3m1): density 6.34 g/cm³.", "Measured on TiTe2 (P-3m1): formation enthalpy -50.9 kcal/mol.", "Measured on TiTe2 (P-3m1): formation enthalpy -50.9 kcal/mol, or -0.736 eV/atom.", "Measured on TiTe2 (P-3m1): volume 26.76 Å³/atom (diffraction)."], "structure": {"cell": {"a": 3.771, "c": 13.56}, "sites": [["Ti", "2b", "1/3", "2/3", 0], ["Te", "2a", 0, 0, 0.1264], ["Te", "2b", "1/3", "2/3", 0.3745]], "relaxed_in": "r²SCAN+rVV10", "before_relaxation": {"source": "a calculated one from the Open Quantum Materials Database", "space_group": "Cmc2_1", "cell": {"a": 3.734, "b": 6.451, "c": 14.209}, "sites": [["Ti", "4a", 0, 0.2207, 0], ["Te", "4a", 0, 0.1135, 0.3771], ["Te", "4a", 0, 0.4451, 0.6232]]}}, "notes_on_the_results": {"notes": ["DFT reaches this structure both by itself and after a learned potential has taken the relaxation's first steps. No distortion of lower symmetry was looked for, except any that an order of spins or orbitals brings, so the crystal may be unstable against one.", "The crystal's relaxation began in space group Cmc2_1 with 6 atoms in the primitive cell, and ended within 0.03 Å of the higher symmetry of space group P6_3mc.", "Through its 6 Te, Ti shares edges with 6 Ti.", "The strongest bonds, judged by their lengths, form layers, and the shortest contact between those is Te–Te at 4.01 Å.", "The crystal lies 7 meV per atom above another structure of this formula, in space group P-3m1. That structure has a formation energy of −0.831 eV per atom and 27.2 Å³ per atom, and is listed with 9 atoms in its primitive cell. On its own mesh of k-points, that structure's gap is zero in r²SCAN+rVV10."]}, "run_times": {"relaxation_and_ground_state": ["The learned potential PET-MAD, first guess at the structure, which DFT may not use (6 atoms): 19 s on 4 vCPUs (AMD EPYC).", "r²SCAN+rVV10 single point, 5 runs (6 atoms): from 10 s (300 k-points, light settings) to 22 s (48 k-points, spin-polarised) on 4 vCPUs, summing to 83 s.", "r²SCAN+rVV10 relaxation, 6 runs (6 atoms): from 15 s (300 k-points, spin-polarised, 2 steps) to 43 s (588 k-points, spin-polarised, 6 steps) on 16 vCPUs (AMD EPYC), summing to 2.7 min.", "r²SCAN+rVV10 relaxation, 2 runs (6 atoms): 24 s (96 k-points, 5 steps) and 31 s (98 k-points, 6 steps) on 4 vCPUs.", "r²SCAN+rVV10 single point with band energies (6 atoms, 363 k-points, bands at 123 k-points): 30 s on 4 vCPUs (AMD EPYC).", "r²SCAN+rVV10 single point with density of states (6 atoms, 192 k-points, 1,536-point k-mesh for the density of states): 13 s on 4 vCPUs (AMD EPYC).", "r²SCAN+rVV10+SOC single point with density of states (6 atoms, 192 k-points, 1,536-point k-mesh for the density of states): 20 s on 16 vCPUs (AMD EPYC).", "Together these used 62 vCPU-minutes."]}}